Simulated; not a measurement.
{"formula": "PaBe13", "space_group": "Fm-3c", "property": "orbital make-up of the electronic states", "method": {"name": "r²SCAN, with Löwdin's projections of the states", "program": "our DFT code", "known_error": "In our tests on 61 crystals, our DFT code and VASP agreed within 0.05 eV on a centre and 1 point on a share nine times in ten, but another choice of orbitals often changes a share by 10 to 60% of itself, and typically moves a centre by 0.1 eV, or by 0.3 for an early metal's d and 0.7 for a metal's p."}, "notes": ["Our DFT code projects the states on free atoms' orbitals, made orthogonal by Löwdin's method, and our own script averages over energy, so counts and shares are approximate.", "A shell's centre is the mean energy of the middle 80% of its filled states, over all its element's atoms, and its marks are the means around their 10% and 90% points. Its count includes its share of the bonds, so a formally empty shell has one too.", "Energies are from the Fermi level, and states are counted down to −12 eV, or −17 for Pa 6d. A shell may have gaps between its marks, so its centre is a mean and needn't be a level. Weight in a distant band can pull a mark far out, and the centre too.", "In reality the 5f states of Pa are much changed by spin–orbit coupling and by correlation, which are left out, so their figures are only a rough guide.", "Densities of states are of both spins, and are converged to about 5%, except beside narrow peaks and in dips. Those at the Fermi level are averaged over about 0.1 eV, so beside a steep edge they take in its tail.", "The d shell of Pa is wide enough to take in part of the neighbours' states, so its weight in the filled states and at the Fermi level can be too high.", "The remaining notes are on the crystal's structure and ground state.", "Few compounds of Pa have been made, so a missing competing phase is likelier than usual.", "DFT can miss strong correlation in the 5f bands of protactinium, so the real states at the Fermi level may be quite different."], "caution": "Some of these results are doubtful; see the notes after them.", "structure": {"cell": {"a": 10.203}, "sites": [["Pa", "8a", 0.25, 0.25, 0.25], ["Be", "8b", 0, 0, 0], ["Be", "96i", 0, 0.1152, 0.1758]], "relaxed_in": "r²SCAN", "starting_structure": "a calculated one from the Materials Project"}, "values": {"filled_shells": {"Pa 6d": {"electrons_per_atom": 3.1, "centre_eV": -2.96, "lower_mark_eV": -6.3, "upper_mark_eV": -0.5}, "Pa 5f": {"electrons_per_atom": 1.4, "centre_eV": -1.17, "lower_mark_eV": -3.6, "upper_mark_eV": -0.1}}, "states_at_the_fermi_level_per_eV_per_atom": 0.3, "mean_states_per_eV_per_atom_in_ranges_from_the_fermi_level": {"−1.5 to 0 eV": 0.19, "−0.3 to 0 eV": 0.26, "0 to 0.3 eV": 0.41, "0 to 1.5 eV": 0.66}, "shares_at_the_fermi_level_percent": {"Pa 5f": 50, "Pa 6d": 9, "the rest": 41}, "states_at_the_fermi_level_per_eV_per_atom_of_its_element": {"Pa 6d": 0.4, "Pa 5f": 2.12}}, "ground_state": {"method": "r²SCAN", "program": "our DFT code", "energy_above_hull_meV_per_atom": 0, "magnetic_order": "none"}, "notes_on_the_results": {"notes": ["Within 1.5 eV of the Fermi level the density of states, per eV and atom and averaged over about 0.1 eV, is highest (1.48) at +0.90 eV. It stays above half of that from +0.33 to +1.03 eV. Within 1.5 eV of the Fermi level it is lowest (0.070) at −1.05 eV.", "The rest of the states lies in shells that aren't named, such as most elements' outer s, or in no orbital, as between the atoms. At the Fermi level it is so large that the named shells are a poor description. Most metals' empty p shells aren't projected on, so their neighbours' counts and shares take in part of that weight."]}, "run_times": {"this_property": ["Our DFT code, r²SCAN single point with density of states (28 atoms, 6×6×6 k-mesh, 11×11×11 k-mesh for the density of states): 11 s on 16 vCPUs (AMD EPYC)."]}}